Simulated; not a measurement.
{"material": "HfO2 with Sc on 6.25% of the cation sites and F on 3.12% of the anion sites, stress-free", "wanted": "its permittivity, stiffness and piezoelectric constants", "series": ["Fluorite oxides with 2 Sc on cation sites and 2 F on anion sites, in a cell of 32 formula units, stress-free: the host changes", "HfO2 with 2 X on cation sites and 2 F on anion sites, in a cell of 32 formula units, stress-free: the element X changes", "HfO2 with n Sc on cation sites and n F on anion sites, in a cell of 32 formula units, stress-free: the number n changes", "HfO2 with 2 Sc on cation sites and 2 X on anion sites, in a cell of 32 formula units, stress-free: the element X changes"], "method": "Plane-wave PAW DFT in our DFT code, at 0 K, in a neutral periodic cell of 32 formula units, Hf30Sc2O62F2, with a smooth cutoff centred at 570 eV (510 in HSE06). Structures were searched with the learned potential PET-MAD, and relaxed on the forces of r²SCAN+rVV10. The cations are in one fixed quasi-random arrangement. Vacancies and guest anions are on the lowest sites that a search of each stress-free phase found. The search for the tetragonal phase leans against forms in which Hf and Zr lose their eighth bond, so such a form can lie lower. The cell's edges are relaxed and its angles held, but for the monoclinic one. Values in r²SCAN, PBEsol, LDA and HSE06 are each relaxed again in that functional, on its own lattice. Gaps are between the last filled and the first empty level on four k-points that include Γ, after a search for lower electronic states. Optical permittivities and Born charges are by perturbation theory, on k-points that our DFT code refines. The ions' harmonic response, the stiffness and the Berry phases are by finite differences on the k-point (¼, ¼, ¼), and in HSE06 on those four points.", "definitions": "Permittivities are relative and at fixed strain, stiffnesses are at fixed field, and piezoelectric constants are the proper ones. All are those of one domain, with no part from moving walls, hopping defects or a change of phase. Axes 1, 2 and 3 are x, y and z, which lie along or near each cell's a, b and c. In the polar phase a is the long axis, and c points along the polarisation as counted from the fluorite structure. The tetragonal phase has a cell like the fluorite's, and its fourfold axis is that of its largest shift, which is usually a. d33f is along c, with the plane across it clamped. A mean is a third of the trace. The effective polar frequency is that at which one vibration with all the Born charges' strength would give the ions' part of the permittivity. The shifts are means along axis 3, for a field or a strain along it, and linearity is tested only there. Coordinations are Hoppe's effective ones.", "known_errors": ["Mean errors of r²SCAN+rVV10 against measurements at room temperature, with marks that were set beforehand: monoclinic and polar fluorites' static permittivity, 17% on 4 values (mark 25%); bulk yttria-stabilised zirconia's static permittivity, 21% on 4 values (mark 20%) and 44% on 1 change with doping, which misses; doped tetragonal and cubic films' static permittivity, 41% on 6 values (mark 25%), which misses; yttria-stabilised zirconia's optical permittivity, 9% on 1 value (mark 10%).", "For HfO2 and its alloys alone, the sizes were off by these amounts: static permittivity −31 to +145% (8 values).", "For ZrO2 and its alloys alone, the sizes were off by these amounts: static permittivity −11 to +27% (6 values); optical permittivity +9% (1 value).", "Laboratories differ by up to about half on these permittivities. Stiffnesses, piezoelectric constants, strained films and uncompensated vacancies weren't checked against measurements.", "Against denser k-meshes, in one or two doped cells, the semilocal permittivities, stiffnesses and e33 moved by 0.2% at most, and the shears' e by under 2%, but the one k-point splits tetragonal HfO2's two equal principal values by up to 6%.", "In 16 polar cells VASP, along our DFT code's patterns of shifts, differed on average by 2.9% in the ions' part of ε33, 3.7% in e33 and 0.6% in C33.", "In 3 doped hafnias, the standard deviation between two or three quasi-random arrangements was 0 to 2% in the monoclinic phase's mean static permittivity, 1 to 5% in the polar one's, 18 to 39% in the tetragonal one's and 7 to 43% in e33.", "In 5 doped zirconias, the standard deviation between two or three quasi-random arrangements was 0 to 1% in the monoclinic phase's mean static permittivity, 1 to 10% in the polar one's, 2 to 7% in the tetragonal one's and 3 to 32% in e33."], "phases": {"polar orthorhombic (Pca2₁)": {"mean_static_permittivity": {"r²SCAN+rVV10": 20.5, "r²SCAN": 21.1, "PBEsol": 21.8, "LDA": 20.6, "HSE06": 20.3}, "static_permittivity_11_22_33": {"r²SCAN+rVV10": [18.4, 21.8, 21.3], "r²SCAN": [18.8, 22.6, 22.0], "PBEsol": [19.6, 23.6, 22.3], "LDA": [18.6, 22.3, 20.9], "HSE06": [18.1, 21.6, 21.4]}, "mean_optical_permittivity": {"r²SCAN+rVV10": 4.66, "r²SCAN": 4.64, "PBEsol": 5.06, "LDA": 5.08, "HSE06": 4.35}, "e33_C_per_m2": {"r²SCAN+rVV10": -1.3, "r²SCAN": -1.19, "PBEsol": -1.25, "LDA": -1.37, "HSE06": -1.22}, "e31_C_per_m2": {"r²SCAN+rVV10": -1.54, "r²SCAN": -1.8, "PBEsol": -1.53, "LDA": -1.25, "HSE06": -1.85}, "e32_C_per_m2": {"r²SCAN+rVV10": -1.42, "r²SCAN": -1.43, "PBEsol": -1.39, "LDA": -1.34, "HSE06": -1.4}, "e15_C_per_m2": {"r²SCAN+rVV10": -0.25, "r²SCAN": -0.31, "PBEsol": -0.25, "LDA": -0.18, "HSE06": -0.33}, "e24_C_per_m2": {"r²SCAN+rVV10": 0.57, "r²SCAN": 0.56, "PBEsol": 0.61, "LDA": 0.64, "HSE06": 0.47}, "d33_pm_per_V": {"r²SCAN+rVV10": -1.9, "r²SCAN": -1.4, "PBEsol": -1.8, "LDA": -2.3, "HSE06": -1.5}, "d31_pm_per_V": {"r²SCAN+rVV10": -2.6, "r²SCAN": -3.7, "PBEsol": -2.7, "LDA": -1.5, "HSE06": -4.0}, "d32_pm_per_V": {"r²SCAN+rVV10": -1.9, "r²SCAN": -1.8, "PBEsol": -1.9, "LDA": -1.9, "HSE06": -1.6}, "d15_pm_per_V": {"r²SCAN+rVV10": -2.6, "r²SCAN": -3.4, "PBEsol": -2.8, "LDA": -1.8, "HSE06": -3.7}, "d24_pm_per_V": {"r²SCAN+rVV10": 6.0, "r²SCAN": 6.0, "PBEsol": 6.9, "LDA": 6.8, "HSE06": 4.9}, "d33f_pm_per_V": {"r²SCAN+rVV10": -3.23, "r²SCAN": -2.94, "PBEsol": -3.23, "LDA": -3.42, "HSE06": -2.98}, "C11_C22_C33_GPa": {"r²SCAN+rVV10": [403, 408, 403], "r²SCAN": [380, 406, 404], "PBEsol": [383, 389, 385], "LDA": [422, 409, 400], "HSE06": [372, 412, 409]}, "C23_C13_C12_GPa": {"r²SCAN+rVV10": [133, 116, 154], "r²SCAN": [131, 107, 143], "PBEsol": [129, 114, 148], "LDA": [139, 131, 168], "HSE06": [131, 102, 140]}, "C44_C55_C66_GPa": {"r²SCAN+rVV10": [96, 97, 136], "r²SCAN": [94, 91, 131], "PBEsol": [89, 90, 128], "LDA": [94, 99, 138], "HSE06": [96, 89, 130]}, "Hill_bulk_and_shear_moduli_GPa": {"r²SCAN+rVV10": [224, 118], "r²SCAN": [217, 115], "PBEsol": [216, 110], "LDA": [234, 117], "HSE06": [215, 116]}, "gap_eV": {"r²SCAN+rVV10": 4.88, "r²SCAN": 4.88, "PBEsol": 4.31, "LDA": 4.3, "HSE06": 6.08}, "lattice_constants_A": {"r²SCAN+rVV10": [5.229, 5.018, 5.049], "r²SCAN": [5.245, 5.029, 5.065], "PBEsol": [5.226, 5.017, 5.048], "LDA": [5.179, 4.976, 5.003], "HSE06": [5.244, 5.033, 5.068]}, "what_explains_them_in_r²SCAN+rVV10": {"volume_per_cation_site_A3": 33.12, "density_g_per_cm3": 10.143, "by_element": {"Sc": {"coordination": 6.9, "bond_A": 2.147, "bader_charge_e": 2.14, "mean_born_charge_e": 3.94, "shift_against_O_pm_per_MV_per_cm": 0.81, "shift_against_O_pm_per_percent_of_strain": -1.3}, "Hf": {"coordination": 6.8, "bond_A": 2.13, "bader_charge_e": 2.73, "mean_born_charge_e": 5.18, "shift_against_O_pm_per_MV_per_cm": 0.66, "shift_against_O_pm_per_percent_of_strain": -0.94}, "O": {"coordination": 3.4, "bond_A": 2.128, "bader_charge_e": -1.36, "mean_born_charge_e": -2.58}, "F": {"coordination": 2.9, "bond_A": 2.205, "bader_charge_e": -0.82, "mean_born_charge_e": -1.54, "shift_against_O_pm_per_MV_per_cm": -0.41, "shift_against_O_pm_per_percent_of_strain": 0.73}}, "largest_shear_stress_that_the_held_shape_leaves_GPa": 0.4, "anions'_mean_polar_shift_A": 0.284, "vacancies'_and_guest_anions'_sites": [{"what": "F", "bonded_sites": ["Hf", "Hf", "Sc"], "nearest_dopant_A": 2.0}, {"what": "F", "bonded_sites": ["Hf", "Hf", "Sc"], "nearest_dopant_A": 2.0}], "effective_polar_frequency_per_cm": 313, "ions'_part_of_the_permittivity_33": {"linear": 16.7, "between fields of ±1 MV/cm": 16.7}, "with_the_ions_clamped": {"e33_C_per_m2": 0.59, "C33_GPa": 446}, "ions'_part_of_e33_C_per_m2": {"linear": -1.89, "between strains of ±0.5%": -1.89}}}, "tetragonal (P4₂/nmc)": {"mean_static_permittivity": {"r²SCAN+rVV10": 68.0, "r²SCAN": 89.1, "PBEsol": 72.0, "LDA": 63.1, "HSE06": 68.6}, "static_permittivity's_principal_values": {"r²SCAN+rVV10": [17.7, 68.8, 117.4], "r²SCAN": [17.8, 71.4, 178.2], "PBEsol": [19.0, 67.2, 130.0], "LDA": [18.7, 72.8, 97.9], "HSE06": [18.0, 57.8, 129.9]}, "mean_optical_permittivity": {"r²SCAN+rVV10": 4.68, "r²SCAN": 4.65, "PBEsol": 5.08, "LDA": 5.13, "HSE06": 4.37}, "Hill_bulk_and_shear_moduli_GPa": {"r²SCAN+rVV10": [186, 51]}, "gap_eV": {"r²SCAN+rVV10": 5.17, "r²SCAN": 5.22, "PBEsol": 4.57, "LDA": 4.48, "HSE06": 6.37}, "lattice_constants_A": {"r²SCAN+rVV10": [5.181, 5.052, 5.055], "r²SCAN": [5.206, 5.064, 5.068], "PBEsol": [5.174, 5.051, 5.054], "LDA": [5.107, 5.008, 5.009], "HSE06": [5.2, 5.064, 5.07]}, "share_of_Hf_and_Zr_with_eight_bonds_of_those_that_vacancies_allow": {"r²SCAN+rVV10": 0.93, "r²SCAN": 0.83, "PBEsol": 0.87, "LDA": 1.0, "HSE06": 0.8}, "what_explains_them_in_r²SCAN+rVV10": {"volume_per_cation_site_A3": 33.08, "density_g_per_cm3": 10.156, "by_element": {"Sc": {"coordination": 6.2, "bond_A": 2.109, "bader_charge_e": 2.13, "mean_born_charge_e": 3.92, "shift_against_O_pm_per_MV_per_cm": 2.35}, "Hf": {"coordination": 6.6, "bond_A": 2.133, "bader_charge_e": 2.74, "mean_born_charge_e": 5.23, "shift_against_O_pm_per_MV_per_cm": 3.93}, "O": {"coordination": 3.3, "bond_A": 2.132, "bader_charge_e": -1.37, "mean_born_charge_e": -2.61}, "F": {"coordination": 2.3, "bond_A": 2.142, "bader_charge_e": -0.81, "mean_born_charge_e": -1.57, "shift_against_O_pm_per_MV_per_cm": -10.76}}, "largest_shear_stress_that_the_held_shape_leaves_GPa": 0.7, "anions'_mean_tetragonal_shift_along_a_b_c_A": [0.28, 0.0, 0.0], "vacancies'_and_guest_anions'_sites": [{"what": "F", "bonded_sites": ["Hf", "Hf", "Hf", "Sc"], "nearest_dopant_A": 2.1}, {"what": "F", "bonded_sites": ["Hf", "Hf", "Hf", "Sc"], "nearest_dopant_A": 2.1}], "effective_polar_frequency_per_cm": 156, "ions'_part_of_the_permittivity_33": {"linear": 89.4, "between fields of ±1 MV/cm": 93.9}}}, "monoclinic (P2₁/c)": {"mean_static_permittivity": {"r²SCAN+rVV10": 16.9, "r²SCAN": 17.3, "PBEsol": 17.9, "LDA": 17.1, "HSE06": 16.6}, "static_permittivity's_principal_values": {"r²SCAN+rVV10": [14.1, 17.7, 19.0], "r²SCAN": [14.5, 18.0, 19.4], "PBEsol": [14.9, 18.6, 20.2], "LDA": [14.2, 17.8, 19.3], "HSE06": [14.2, 17.2, 18.5]}, "mean_optical_permittivity": {"r²SCAN+rVV10": 4.51, "r²SCAN": 4.48, "PBEsol": 4.88, "LDA": 4.91, "HSE06": 4.2}, "Hill_bulk_and_shear_moduli_GPa": {"r²SCAN+rVV10": [196, 102]}, "gap_eV": {"r²SCAN+rVV10": 4.61, "r²SCAN": 4.62, "PBEsol": 4.01, "LDA": 3.98, "HSE06": 5.78}, "lattice_constants_A": {"r²SCAN+rVV10": [5.268, 5.097, 5.175], "r²SCAN": [5.297, 5.119, 5.173], "PBEsol": [5.275, 5.102, 5.168], "LDA": [5.22, 5.054, 5.133], "HSE06": [5.303, 5.131, 5.168]}, "what_explains_them_in_r²SCAN+rVV10": {"angles_deg": [90.0, 90.0, 99.3], "volume_per_cation_site_A3": 34.28, "density_g_per_cm3": 9.802, "by_element": {"Sc": {"coordination": 6.8, "bond_A": 2.142, "bader_charge_e": 2.14, "mean_born_charge_e": 3.93, "shift_against_O_pm_per_MV_per_cm": 0.51}, "Hf": {"coordination": 6.7, "bond_A": 2.125, "bader_charge_e": 2.72, "mean_born_charge_e": 5.11, "shift_against_O_pm_per_MV_per_cm": 0.49}, "O": {"coordination": 3.5, "bond_A": 2.125, "bader_charge_e": -1.36, "mean_born_charge_e": -2.55}, "F": {"coordination": 2.9, "bond_A": 2.176, "bader_charge_e": -0.8, "mean_born_charge_e": -1.51, "shift_against_O_pm_per_MV_per_cm": -0.04}}, "vacancies'_and_guest_anions'_sites": [{"what": "F", "bonded_sites": ["Hf", "Hf", "Sc"], "nearest_dopant_A": 2.0}, {"what": "F", "bonded_sites": ["Hf", "Hf", "Sc"], "nearest_dopant_A": 2.0}], "effective_polar_frequency_per_cm": 347, "ions'_part_of_the_permittivity_33": {"linear": 13.1, "between fields of ±1 MV/cm": 13.1}}}}, "changes": {"from": "HfO2, stress-free", "the polar phase's mean static permittivity": {"r²SCAN+rVV10": -0.4, "r²SCAN": -0.5, "PBEsol": -0.5, "LDA": -0.5, "HSE06": -0.5, "methods_agree_on_the_sign": "yes"}, "the polar phase's e33, in C/m²": {"r²SCAN+rVV10": 0.1, "r²SCAN": 0.08, "PBEsol": 0.09, "LDA": 0.1, "HSE06": 0.08, "methods_agree_on_the_sign": "yes"}, "the polar phase's d33 with its plane clamped, in pm/V": {"r²SCAN+rVV10": 0.19, "r²SCAN": 0.16, "PBEsol": 0.19, "LDA": 0.22, "HSE06": 0.13, "methods_agree_on_the_sign": "yes"}, "the tetragonal phase's mean static permittivity": {"r²SCAN+rVV10": -11.6, "r²SCAN": -33.0, "PBEsol": -13.4, "LDA": 6.9, "HSE06": -12.7, "methods_agree_on_the_sign": "no"}, "the monoclinic phase's mean static permittivity": {"r²SCAN+rVV10": -0.4, "r²SCAN": -0.3, "PBEsol": -0.3, "LDA": -0.4, "HSE06": -0.4, "methods_agree_on_the_sign": "yes"}}, "r²SCAN+rVV10_structure_of_the_polar_phase": {"cell_A": [[10.458, 0.0, 0.0], [0.0, 10.035, 0.0], [0.0, 0.0, 10.099]], "fractional_positions": {"Sc": "0.9775 0.9810 0.9934; 0.7724 0.4795 0.7455", "Hf": "0.9834 0.9907 0.5015; 0.0152 0.7564 0.7511; 0.0166 0.7597 0.2498; 0.9822 0.4908 0.9971; 0.9818 0.4930 0.5026; 0.0157 0.2569 0.7507; 0.0140 0.2646 0.2580; 0.7672 0.9903 0.7498; 0.7688 0.9937 0.2497; 0.7360 0.7632 0.0088; 0.7343 0.7580 0.4993; 0.7668 0.4922 0.2500; 0.7352 0.2574 0.9999; 0.7330 0.2586 0.5012; 0.4831 0.9916 0.9989; 0.4835 0.9922 0.4990; 0.5088 0.7625 0.7462; 0.5154 0.7600 0.2505; 0.4876 0.4919 0.0001; 0.4852 0.4903 0.5013; 0.5186 0.2596 0.7502; 0.5173 0.2587 0.2503; 0.2625 0.9917 0.7514; 0.2647 0.9909 0.2499; 0.2315 0.7596 0.0007; 0.2327 0.7586 0.4996; 0.2666 0.4919 0.7491; 0.2670 0.4920 0.2489; 0.2415 0.2634 0.9973; 0.2342 0.2589 0.4999", "O": "0.8631 0.8498 0.8746; 0.8824 0.8529 0.6252; 0.8681 0.8562 0.3755; 0.8786 0.8496 0.1271; 0.9328 0.5876 0.8196; 0.8163 0.5892 0.5656; 0.9348 0.5888 0.3181; 0.8139 0.5874 0.0667; 0.8719 0.3470 0.8766; 0.8832 0.3516 0.6241; 0.8676 0.3549 0.3759; 0.8855 0.3545 0.1262; 0.9342 0.0852 0.8126; 0.8144 0.0870 0.5672; 0.9356 0.0909 0.3193; 0.8183 0.0896 0.0703; 0.6154 0.8865 0.8759; 0.6319 0.8935 0.6262; 0.6167 0.8953 0.3754; 0.6319 0.8980 0.1264; 0.5665 0.6606 0.5707; 0.6844 0.6623 0.3163; 0.5673 0.6621 0.0673; 0.6179 0.3932 0.8764; 0.6317 0.3926 0.6244; 0.6180 0.3960 0.3750; 0.6347 0.3943 0.1258; 0.6827 0.1571 0.8205; 0.5660 0.1595 0.5692; 0.6839 0.1615 0.3191; 0.5647 0.1603 0.0691; 0.3647 0.8553 0.8740; 0.3812 0.8559 0.6245; 0.3668 0.8546 0.3747; 0.3828 0.8560 0.1240; 0.4389 0.5897 0.8180; 0.3174 0.5903 0.5697; 0.4348 0.5893 0.3186; 0.3163 0.5884 0.0679; 0.3689 0.3563 0.8745; 0.3828 0.3541 0.6250; 0.3672 0.3554 0.3743; 0.3857 0.3556 0.1240; 0.4329 0.0892 0.8189; 0.3147 0.0890 0.5687; 0.4333 0.0897 0.3189; 0.3120 0.0900 0.0680; 0.1162 0.8913 0.8743; 0.1322 0.8950 0.6248; 0.1172 0.8956 0.3758; 0.1324 0.8939 0.1265; 0.1847 0.6592 0.8188; 0.0670 0.6606 0.5695; 0.1846 0.6607 0.3190; 0.0663 0.6579 0.0701; 0.1195 0.3945 0.8763; 0.1334 0.3949 0.6262; 0.1170 0.3973 0.3768; 0.1345 0.3865 0.1258; 0.1828 0.1603 0.8231; 0.0664 0.1612 0.5672; 0.1828 0.1623 0.3155", "F": "0.6853 0.6575 0.8179; 0.0640 0.1585 0.0678"}}, "run_times": ["one phase's search with PET-MAD, and its r²SCAN+rVV10 relaxations in our DFT code, 6 runs (96 atoms): 526 to 3,229 s each on 8 vCPUs (AMD EPYC).", "r²SCAN+rVV10 relaxations and responses to fields and strains, for 3 phases, in our DFT code (96 atoms): 3,103 s on 16 vCPUs (AMD EPYC).", "the phases relaxed again in r²SCAN, in our DFT code, with steps from PET-MAD (96 atoms): 144 s on 8 vCPUs (AMD EPYC).", "r²SCAN relaxations and responses to fields and strains, for 3 phases, in our DFT code (96 atoms): 1,406 s on 16 vCPUs (AMD EPYC).", "the phases relaxed again in PBEsol, in our DFT code, with steps from PET-MAD (96 atoms): 131 s on 8 vCPUs (AMD EPYC).", "PBEsol relaxations and responses to fields and strains, for 3 phases, in our DFT code (96 atoms): 2,272 s on 16 vCPUs (AMD EPYC).", "the phases relaxed again in LDA, in our DFT code, with steps from PET-MAD (96 atoms): 129 s on 8 vCPUs (AMD EPYC).", "LDA relaxations and responses to fields and strains, for 3 phases, in our DFT code (96 atoms): 1,907 s on 16 vCPUs (AMD EPYC).", "HSE06 relaxations and responses to fields and strains, for 3 phases, in our DFT code (96 atoms): 451 s on one H200."]}